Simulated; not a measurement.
{"material": "amorphous Al₇₄Si₁₉P₇ oxide", "family": "silicate glasses and oxynitrides", "design": {"base": "Al", "second": "P", "second_percent": 7, "third": "Si", "third_percent": 19, "fourth": null, "fourth_percent": 0, "nitrogen": 0}, "nominal_atomic_percent": {"Al": 27.77, "O": 62.48, "P": 2.63, "Si": 7.13}, "method": "One cell of this glass, which learned potentials quenched from the melt and DFT then relaxed. One cell's values scatter about the glass's. Springs kept the hot anions from pairing. So fast a quench leaves more disorder than a real glass has, and the composition may really crystallise or unmix. VASP then calculated the cells in r²SCAN+rVV10 at one k-point, without spin. A cell counts as relaxed if no force is over 0.15 eV/Å. A learned potential proposes how the ions follow a strain or a field, and directions in which it slides are pinned. That can leave one cell's modulus a fifth too high. The moduli are Voigt's averages, an upper bound. Neighbours are counted within 1.32 times the cation's usual distance to its three nearest anions, and their means are over the cations. The mean bond length averages each kind of bond's median. The formation energy is from the elements' crystals and molecules, whose runs had their own cutoff and k-meshes, with no correction. The electrons' responses are plain r²SCAN's. The spectrum is of independent electrons on a finer mesh, with the empty bands raised by HSE06's shift. Tauc's line is fitted where α is 30,000 to 200,000 per cm, and no gap is given where it ends well below the cells' lowest transitions. The index is at 633 nm, from ε∞ in a finite field, with that spectrum's dispersion.", "check_against_measurements": {"summary": "Against measurements on dense films and bulk glasses of oxides and oxynitrides, this method's mean error, and its root-mean-square error in a change, were: density 1% low and 5% (45 cases); Young's modulus 18% low and 21% (29 cases); index 1% high and 3% (34 cases); dielectric constant κ 3% low and 37% (76 cases); Tauc gap 13% low and 23% (31 cases, and 1 with no value). Over amorphous materials of all sorts, they were 1% high and 2% for 50 bond lengths, and 1% high and 13% for 53 coordination numbers. No formation energy or thermal conductivity was compared.", "properties": {"density": {"bar": "met", "least_change_taken_as_resolved": "12%"}, "Young's modulus": {"bar": "missed, with an error in a change of 21% (23% among films), against a bar of 11% and 64% for predicting no change", "least_change_taken_as_resolved": "26%"}, "refractive index": {"bar": "missed, with an error in a change of 4.1% among films, against a bar of 3.5% and 19% for predicting no change", "least_change_taken_as_resolved": "7%"}, "dielectric constant κ": {"bar": "missed, with an error in a change of 37% (45% among films), against a bar of 15% and 90% for predicting no change", "least_change_taken_as_resolved": "57%"}, "Tauc gap": {"bar": "missed, with an error in a change of 23%, against a bar of 9% and 39% for predicting no change", "least_change_taken_as_resolved": "26%"}, "mean bond length": {"bar": "missed, with an error in a change of 2.7% among films, against a bar of 2% and 22% for predicting no change", "least_change_taken_as_resolved": "4%"}, "mean coordination number": {"bar": "missed, with an error in a change of 13% (15% among films), against a bar of 10% and 69% for predicting no change", "least_change_taken_as_resolved": "17%"}}}, "atoms_in_the_cell": {"Al": 27, "O": 62, "P": 3, "Si": 7}, "density_g_per_cm3": 2.946, "youngs_modulus_gpa": 116.705, "mean_coordination": 4.432, "mean_bond_length_angstrom": 1.765, "formation_energy_ev_per_atom": -3.08, "bulk_modulus_gpa": 84.215, "shear_modulus_gpa": 45.982, "failures": [], "structure_from_the_learned_potential": {"cubic_cell_side_angstrom": 10.421, "positions_angstrom": {"Al": [[7.434, 4.947, 4.356], [9.323, 9.416, 2.571], [9.548, 9.058, 6.728], [3.39, 7.059, 6.078], [5.028, 3.159, 8.231], [8.878, 2.818, 6.104], [1.562, 1.695, 1.183], [2.463, 2.879, 9.03], [6.39, 8.485, 7.198], [7.075, 5.226, 7.485], [7.395, 2.761, 9.529], [0.053, 8.791, 9.725], [4.255, 0.127, 8.591], [8.63, 7.482, 4.233], [7.701, 0.771, 3.999], [1.038, 8.36, 4.47], [4.171, 4.762, 3.253], [8.558, 7.125, 8.753], [0.334, 5.471, 3.603], [7.118, 0.691, 7.243], [1.388, 0.327, 7.62], [2.474, 5.682, 8.675], [9.816, 1.553, 8.842], [3.717, 6.565, 1.253], [1.676, 4.839, 0.856], [0.28, 0.755, 4.719], [5.143, 1.882, 4.929]], "O": [[3.524, 5.493, 5.178], [3.478, 3.05, 3.985], [6.934, 6.847, 4.202], [0.408, 10.209, 6.204], [10.162, 3.795, 6.783], [1.752, 8.778, 10.099], [9.098, 5.67, 4.199], [7.581, 3.858, 2.942], [7.276, 7.842, 9.719], [7.83, 5.962, 1.024], [9.182, 3.228, 9.221], [9.312, 7.604, 2.494], [5.165, 8.946, 3.806], [1.268, 6.868, 3.723], [7.324, 7.021, 7.339], [8.142, 9.377, 3.941], [0.931, 4.751, 8.987], [0.415, 9.819, 3.544], [5.385, 5.527, 6.93], [4.715, 3.053, 6.335], [8.77, 1.523, 7.314], [5.763, 9.983, 7.879], [9.609, 9.581, 0.773], [9.905, 7.989, 5.36], [1.617, 1.826, 5.21], [10.384, 1.612, 0.511], [6.458, 4.212, 8.856], [5.159, 3.813, 2.042], [6.971, 2.638, 0.864], [2.467, 0.23, 1.172], [2.941, 10.123, 7.571], [0.069, 5.309, 1.714], [3.465, 4.217, 8.433], [4.139, 0.469, 5.103], [2.087, 3.152, 0.353], [4.721, 6.485, 2.89], [6.191, 1.829, 3.222], [2.521, 6.103, 10.372], [5.195, 6.439, 0.284], [1.381, 2.107, 2.852], [9.189, 1.7, 4.67], [6.715, 1.192, 5.51], [3.934, 1.86, 8.949], [2.479, 6.848, 7.463], [2.752, 8.521, 5.071], [6.557, 8.067, 1.839], [1.172, 4.094, 4.26], [2.835, 5.14, 2.155], [9.838, 7.129, 10.312], [0.074, 10.321, 8.778], [1.155, 1.988, 8.28], [7.645, 4.169, 6.007], [9.857, 8.098, 8.146], [3.26, 8.282, 1.573], [4.866, 8.218, 6.183], [8.791, 5.453, 8.298], [8.241, 1.03, 9.844], [7.849, 9.49, 6.774], [5.618, 4.459, 4.44], [6.392, 1.945, 8.278], [4.131, 9.614, 10.085], [8.53, 0.708, 2.283]], "P": [[2.903, 9.319, 0.515], [1.95, 2.812, 4.094], [6.467, 3.08, 2.223]], "Si": [[9.352, 6.469, 1.272], [5.832, 7.612, 3.204], [4.213, 9.316, 5.068], [4.75, 4.623, 5.818], [9.064, 0.722, 0.759], [6.631, 7.058, 0.537], [9.962, 4.336, 8.272]]}}, "structure_relaxed_by_dft": {"cubic_cell_side_angstrom": 10.425, "positions_angstrom": {"Al": [[7.436, 4.95, 4.36], [9.329, 9.418, 2.574], [9.554, 9.059, 6.726], [3.398, 7.065, 6.081], [5.03, 3.15, 8.239], [8.876, 2.82, 6.105], [1.567, 1.695, 1.185], [2.462, 2.882, 9.032], [6.399, 8.491, 7.178], [7.076, 5.233, 7.493], [7.395, 2.757, 9.54], [0.054, 8.794, 9.731], [4.257, 0.119, 8.589], [8.633, 7.486, 4.238], [7.7, 0.767, 4.001], [1.045, 8.362, 4.466], [4.174, 4.767, 3.262], [8.567, 7.128, 8.756], [0.336, 5.474, 3.609], [7.115, 0.694, 7.242], [1.389, 0.33, 7.626], [2.477, 5.684, 8.683], [9.813, 1.551, 8.842], [3.717, 6.564, 1.254], [1.677, 4.84, 0.859], [0.278, 0.759, 4.73], [5.139, 1.892, 4.921]], "O": [[3.531, 5.502, 5.176], [3.487, 3.058, 4.013], [6.937, 6.845, 4.198], [0.401, 10.223, 6.215], [10.16, 3.794, 6.784], [1.753, 8.77, 10.105], [9.102, 5.671, 4.204], [7.578, 3.869, 2.941], [7.286, 7.843, 9.722], [7.834, 5.96, 1.021], [9.185, 3.227, 9.228], [9.309, 7.606, 2.497], [5.164, 8.951, 3.803], [1.269, 6.872, 3.717], [7.337, 7.028, 7.336], [8.144, 9.374, 3.945], [0.934, 4.751, 8.986], [0.415, 9.826, 3.555], [5.387, 5.542, 6.938], [4.73, 3.056, 6.345], [8.766, 1.53, 7.318], [5.762, 9.981, 7.867], [9.616, 9.582, 0.779], [9.916, 7.993, 5.361], [1.61, 1.839, 5.221], [10.387, 1.614, 0.529], [6.462, 4.207, 8.853], [5.16, 3.818, 2.048], [6.972, 2.646, 0.867], [2.462, 0.224, 1.152], [2.938, 10.12, 7.572], [0.069, 5.311, 1.72], [3.468, 4.216, 8.434], [4.136, 0.478, 5.088], [2.081, 3.154, 0.348], [4.721, 6.486, 2.884], [6.2, 1.84, 3.222], [2.525, 6.1, 10.379], [5.192, 6.441, 0.28], [1.423, 2.098, 2.857], [9.19, 1.705, 4.673], [6.713, 1.192, 5.509], [3.925, 1.852, 8.948], [2.486, 6.846, 7.467], [2.749, 8.524, 5.077], [6.56, 8.07, 1.836], [1.175, 4.092, 4.248], [2.84, 5.134, 2.156], [9.845, 7.137, 10.317], [0.08, 10.329, 8.788], [1.152, 1.992, 8.282], [7.646, 4.173, 6.015], [9.861, 8.108, 8.147], [3.262, 8.284, 1.569], [4.87, 8.22, 6.176], [8.791, 5.453, 8.311], [8.247, 1.03, 9.848], [7.86, 9.502, 6.772], [5.624, 4.467, 4.448], [6.388, 1.934, 8.293], [4.13, 9.607, 10.079], [8.526, 0.699, 2.289]], "P": [[2.904, 9.316, 0.508], [1.959, 2.814, 4.102], [6.467, 3.086, 2.223]], "Si": [[9.358, 6.472, 1.273], [5.832, 7.615, 3.203], [4.208, 9.327, 5.065], [4.755, 4.628, 5.828], [9.065, 0.72, 0.765], [6.633, 7.058, 0.534], [9.965, 4.337, 8.275]]}}, "run_times": ["melt and quench on the learned potential PET-MAD-S 1.6 (with VASP's single points, to correct its pressure), 6 runs (98 to 99 atoms): 6,589 to 9,668 s each on 4 vCPUs (AMD EPYC).", "r²SCAN+rVV10 relaxation in VASP, 6 runs (98 to 99 atoms): 128 to 440 s each on 16 vCPUs (AMD EPYC, Intel Xeon).", "r²SCAN response to a field in VASP, 4 runs (98 to 99 atoms): 348 to 1,127 s each on 16 vCPUs (AMD EPYC).", "r²SCAN+rVV10 force constants in VASP, 4 runs (98 to 99 atoms): 327 to 666 s each on 16 vCPUs (AMD EPYC, Intel Xeon).", "r²SCAN+rVV10 elastic constants in VASP, 6 runs (98 to 99 atoms): 443 to 924 s each on 16 vCPUs (AMD EPYC, Intel Xeon).", "HSE06 levels in VASP, 4 runs (98 to 99 atoms): 74 to 84 s each on 16 vCPUs (AMD EPYC, Intel Xeon).", "r²SCAN optical spectrum in VASP, 4 runs (98 to 99 atoms): 362 to 617 s each on 16 vCPUs (AMD EPYC, Intel Xeon)."]}